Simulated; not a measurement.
{"material": "amorphous Ga₂₁Te₇₉", "nominal_atomic_percent": {"Ga": 21.0, "Te": 79.0}, "how_its_cells_were_made": "A learned potential (a NEP) cooled 6 melts of about 100 atoms (starting temperature 1200 K) at 0.7 K/ps, under 0.3 GPa, and another, PET-MAD, annealed them. VASP, in r²SCAN+rVV10 without spin, then relaxed each glass's atoms and volume at 0 K. The melts were cooled under a load, which was chosen to bring six trial glasses near their measured densities. So fast a quench leaves more disorder than a real glass has, and the composition may really crystallise or unmix.", "cell": "Number 5 of 6. One cell's values scatter about the glass's.", "atoms_in_the_cell": {"Ga": 22, "Te": 81}, "structure": {"method": "A learned potential's quench, last relaxed in r²SCAN+rVV10 by our DFT code.", "cubic_cell_side_angstrom": 15.316, "positions_angstrom": {"Ga": [[8.14, 1.1, 11.26], [14.88, 10.26, 2.91], [1.44, 5.92, 14.84], [7.61, 2.27, 14.82], [4.74, 9.1, 12.43], [9.63, 11.38, 5.7], [2.35, 12.52, 4.47], [13.84, 8.04, 14.82], [13.4, 13.48, 0.51], [4.02, 12.87, 7.78], [6.88, 3.04, 3.15], [14.67, 5.03, 11.7], [12.74, 9.88, 7.52], [8.69, 6.18, 1.67], [2.77, 12.17, 10.76], [6.0, 8.81, 0.86], [11.91, 9.69, 11.39], [3.11, 8.71, 8.15], [14.39, 3.72, 8.09], [10.44, 14.85, 13.66], [4.24, 11.84, 14.45], [6.84, 8.35, 6.96]], "Te": [[4.95, 2.76, 9.24], [9.78, 8.01, 0.19], [0.59, 9.67, 0.54], [6.09, 0.57, 3.1], [12.21, 11.85, 5.94], [2.48, 15.14, 7.89], [3.56, 4.7, 13.94], [4.18, 10.6, 1.47], [3.09, 1.14, 3.73], [6.89, 15.23, 0.41], [8.02, 14.36, 12.84], [8.34, 12.32, 7.77], [10.67, 13.55, 9.83], [10.78, 4.96, 2.63], [1.18, 14.23, 11.02], [9.14, 13.03, 3.78], [13.12, 5.34, 9.66], [10.79, 13.31, 0.43], [7.18, 10.06, 8.94], [10.57, 7.37, 11.47], [6.4, 11.18, 12.96], [6.82, 4.38, 0.9], [5.7, 4.34, 5.14], [3.16, 4.9, 10.07], [4.44, 8.25, 5.93], [2.52, 10.54, 12.83], [10.33, 2.61, 11.56], [0.71, 7.38, 8.37], [10.44, 8.61, 7.96], [12.13, 15.23, 11.75], [13.4, 3.64, 13.48], [2.03, 11.15, 8.41], [14.13, 0.65, 0.5], [14.31, 12.83, 2.97], [6.96, 7.65, 3.05], [3.54, 5.37, 3.62], [13.97, 10.05, 9.83], [7.02, 0.32, 9.01], [1.14, 3.13, 10.96], [9.43, 2.85, 3.86], [13.49, 6.66, 1.78], [9.53, 4.64, 7.5], [11.4, 6.32, 13.9], [7.56, 6.25, 8.45], [12.83, 1.07, 2.89], [12.29, 10.03, 14.06], [0.26, 7.24, 12.87], [2.24, 2.34, 13.39], [1.53, 4.88, 7.23], [14.86, 4.25, 0.41], [7.86, 10.65, 0.2], [5.52, 7.29, 14.11], [6.45, 2.8, 12.5], [10.26, 2.07, 14.62], [8.32, 4.76, 11.94], [4.81, 7.93, 10.05], [3.11, 3.22, 1.91], [11.69, 6.35, 6.47], [14.16, 8.12, 5.94], [1.58, 13.35, 2.08], [8.28, 1.42, 6.78], [0.38, 1.55, 4.84], [10.32, 14.96, 6.13], [9.01, 8.76, 5.4], [4.81, 12.87, 5.3], [10.15, 0.57, 1.96], [5.22, 12.88, 10.16], [14.42, 11.95, 13.96], [12.66, 8.97, 3.48], [6.72, 11.96, 2.52], [0.2, 4.73, 4.63], [0.7, 14.15, 5.98], [3.9, 14.45, 14.54], [14.21, 1.19, 8.7], [13.07, 3.79, 5.77], [1.16, 14.23, 13.76], [10.0, 11.48, 11.46], [1.41, 10.06, 4.73], [2.13, 7.48, 1.49], [4.16, 2.14, 6.57], [11.54, 1.48, 8.1]]}}, "density": {"method": "The volume that VASP's r²SCAN+rVV10 gave after the learned potential's quench.", "known_error": "It was about 4% under the measured density in 32 chalcogenide glasses and films.", "g_per_cm3": 5.49}, "thermal_conductivity": {"method": "Calculated by the harmonic theory of Allen and Feldman, in r²SCAN+rVV10 without spin, by our plane-wave PAW DFT code. That relaxed the cell's atoms again at its volume, to 0.003 eV/Å, and found its force constants by perturbation theory, at 420 eV and Γ. They were interpolated to 4×4×4 wavevectors. The long-ranged forces of the Born charges are left out in this cell, where the filled and empty levels at that k-point, which may be a defect's, lie within 0.5 eV, and the levels there are smeared by 0.05 eV. A mode's diffusivity sums its couplings to the others by the heat flux, and we gave that sum's delta function a Gaussian's standard deviation of 0.28 meV, which is four spacings of the lower half of the modes. The modes have Bose–Einstein statistics, and the structure is frozen at every temperature. Anharmonicity, the long free paths of sound waves, any electrons' heat and a film's interfaces are left out.", "known_error": "It usually reads low, and it failed its check on changes. For about 35 chalcogenide glasses and films at room temperature, it gave a median of about 0.75 of the measured value, and 0.6 to 1.15 for eight in ten. Most bulk selenides read about 0.7, as did Ge₂Sb₂Te₅, the best-measured film, while one laboratory's films and two Te-rich glasses mostly read high. It followed the changes among bulk Ge–Ga–Se glasses, but among like tellurides it did worse than assuming none. Other temperatures are unchecked, and many such glasses soften or crystallise below 600 K.", "cautions": ["Some of these results are doubtful; see the notes after them."], "at_300_k_w_per_m_k": 0.136, "along_x_y_and_z_at_300_k_w_per_m_k": [0.125, 0.145, 0.136], "by_temperature_w_per_m_k": {"100 K": 0.128, "150 K": 0.133, "200 K": 0.134, "250 K": 0.135, "300 K": 0.136, "400 K": 0.136, "500 K": 0.136, "600 K": 0.136}, "notes_on_the_results": {"cautions": ["In this cell, some interpolated modes away from Γ are imaginary, and are left out."]}}, "run_times": ["r²SCAN+rVV10 relaxation, perturbation theory and Allen–Feldman sums in our DFT code (103 atoms): 5,568 s on 16 vCPUs (AMD EPYC)."]}